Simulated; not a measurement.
{"material": "amorphous Al₂Ti₂O₇ on SiGe₃", "family": "amorphous insulators on silicon, germanium and other cubic channels", "design": {"channel": "SiGe3", "host": "Al", "guest": "Ti", "share": 0.5, "nitrogen": 0}, "what": "one periodic stack of amorphous Al₂Ti₂O₇ and SiGe₃(001), with two interfaces", "formula": "Al24Ti24Ge64O100Si24", "method": "A stack is periodic, with two abrupt interfaces on SiGe₃(001), and has no native oxide, interlayer, hydrogen or fixed charge. The insulator has just enough extra anions to take the electrons of the faces' cut bonds. The channel is an unstrained, ordered cell of eight atoms, and not a random alloy. The insulator was melted and quenched between the faces by the learned potential PET-MAD, with every mass set to 25 u, under restraints that keep the channel whole, its back bonds free of anions, the anions apart and the film unpolarised. Then r²SCAN relaxed it for up to about eight steps at one k-point, with the channel's inner planes held, and lined up the two sides by the potentials at their atoms. The insulator's edges are medians over 6 cells of the glass alone, which PET-MAD quenched and r²SCAN relaxed. They are from PBE0 with 1/ε∞ of exact exchange, in one snapshot of PET-MAD's zero-point and 300 K vibrations. The channel's edges are HSE06's at r²SCAN's lattice, with the valence edge raised as spin–orbit coupling raises r²SCAN's. The code is our DFT code, but for the channel's lattice and spin–orbit shift and the glass's ε∞, which are VASP's.", "check_against_measurements": {"summary": "This method failed its check, against internal photoemission from one group on 12 channels and photoemission from seven groups on silicon. Between channels, a change in the insulator's conduction edge over the channel's valence edge was 0.68 eV off (root mean square), where 0.5 was allowed and predicting no change gives 0.70. A change of insulator was 0.69 eV off for electrons, against 0.64, and 0.87 for holes, against 0.92. Without silica, both were about twice as far off as predicting no change. Against internal photoemission, the conduction edges of insulators other than silica lay 0.5 eV too low on silicon, on average, and 0.5 eV too high on germanium. Barriers for holes were 0.7 eV too high on average, and Al₂O₃'s and HfO₂'s on silicon 0.9 to 2.3 eV too high. Nine of the alloy channels weren't compared, SiGe among them. The channel's gap, which the barrier for electrons subtracts, is unchecked, as are the density, the permittivity and the bonds.", "properties": {}}, "caveats": ["The potential feels no long-range field, and it sets where the ions near the interface end up, and so the interface's dipole. Melting eight pairs again in r²SCAN moved their mean barriers by up to 0.7 eV, and the standard errors leave that out.", "A stack has a gap if r²SCAN gives it over 0.3 eV at its one k-point. The others are averaged in, and the mean is unsound if they are the majority.", "By our own rule, a cell is partly crystallised if its cations' strongest Bragg peak is over half a perfect crystal's. Glassy ones have 0.15 to 0.4 of it, and some lie between.", "The hybrid's gaps of these glasses can miss those of real films by about 2 eV either way. Silica's is 9.9 eV against a measured 8.9 (Afanas'ev and Stesmans, 2000)."], "this_stack": {"electron_barrier_ev": 0.772, "hole_barrier_ev": 3.981, "r2scan_gap_at_one_k_point_ev": 0.618}, "mean_of_all_stacks": {"electron_barrier_ev": 1.042, "hole_barrier_ev": 3.712, "percent_with_a_gap": 100.0}, "partly_crystallised": false, "strongest_bragg_peak_of_the_cations": 0.202, "mean_atom_of_the_channel_faces": {"bonds_to_insulator_anions": 2.125, "bonds_to_insulator_cations": 0.125, "bonds_along_the_face": 0.0, "share_with_under_four_bonds": 0.0}, "largest_force_left_ev_angstrom": 0.036, "quench_ps": 13.8, "structure_from_learned_potential": {"lattice_angstrom": [[11.229, 0.0, 0.0], [0.0, 11.229, 0.0], [0.0, 0.0, 31.397]], "sites_fractional": [["Ge", 0.9743, 0.9635, 0.4426], ["Ge", 0.2938, 0.2905, 0.4481], ["Ge", 0.0463, 0.5165, 0.4476], ["Ge", 0.2355, 0.7489, 0.4421], ["Ge", 0.541, 0.0222, 0.4476], ["Ge", 0.7366, 0.2462, 0.4385], ["Ge", 0.5295, 0.5349, 0.4601], ["Ge", 0.7636, 0.7491, 0.4407], ["Ge", 0.3831, 0.1259, 0.4058], ["Ge", 0.3878, 0.6284, 0.4043], ["Ge", 0.8763, 0.1206, 0.4006], ["Ge", 0.8864, 0.6105, 0.4021], ["Si", 0.1487, 0.3841, 0.4003], ["Si", 0.1209, 0.8759, 0.3966], ["Si", 0.62, 0.3916, 0.4023], ["Si", 0.635, 0.8783, 0.4001], ["Si", 0.2521, 0.0041, 0.3595], ["Si", 0.2608, 0.5091, 0.357], ["Si", 0.7527, 0.0012, 0.3563], ["Si", 0.7507, 0.4984, 0.3582], ["Ge", 0.0093, 0.2543, 0.3603], ["Ge", 0.9996, 0.7458, 0.3562], ["Ge", 0.5025, 0.2558, 0.359], ["Ge", 0.5039, 0.7559, 0.3582], ["Ge", 0.1264, 0.1236, 0.3129], ["Ge", 0.3736, 0.3764, 0.3129], ["Ge", 0.1264, 0.6236, 0.3129], ["Ge", 0.3736, 0.8764, 0.3129], ["Ge", 0.6264, 0.1236, 0.3129], ["Ge", 0.8736, 0.3764, 0.3129], ["Ge", 0.6264, 0.6236, 0.3129], ["Ge", 0.8736, 0.8764, 0.3129], ["Ge", 0.0014, 0.9986, 0.2672], ["Ge", 0.2486, 0.2514, 0.2672], ["Ge", 0.0014, 0.4986, 0.2672], ["Ge", 0.2486, 0.7514, 0.2672], ["Ge", 0.5014, 0.9986, 0.2672], ["Ge", 0.7486, 0.2514, 0.2672], ["Ge", 0.5014, 0.4986, 0.2672], ["Ge", 0.7486, 0.7514, 0.2672], ["Ge", 0.3736, 0.1236, 0.2225], ["Ge", 0.3736, 0.6236, 0.2225], ["Ge", 0.8736, 0.1236, 0.2225], ["Ge", 0.8736, 0.6236, 0.2225], ["Si", 0.1264, 0.3764, 0.2225], ["Si", 0.1264, 0.8764, 0.2225], ["Si", 0.6264, 0.3764, 0.2225], ["Si", 0.6264, 0.8764, 0.2225], ["Si", 0.2486, 0.9986, 0.1788], ["Si", 0.2486, 0.4986, 0.1788], ["Si", 0.7486, 0.9986, 0.1788], ["Si", 0.7486, 0.4986, 0.1788], ["Ge", 0.0014, 0.2514, 0.1788], ["Ge", 0.0014, 0.7514, 0.1788], ["Ge", 0.5014, 0.2514, 0.1788], ["Ge", 0.5014, 0.7514, 0.1788], ["Ge", 0.1264, 0.1236, 0.1341], ["Ge", 0.3736, 0.3764, 0.1341], ["Ge", 0.1264, 0.6236, 0.1341], ["Ge", 0.3736, 0.8764, 0.1341], ["Ge", 0.6264, 0.1236, 0.1341], ["Ge", 0.8736, 0.3764, 0.1341], ["Ge", 0.6264, 0.6236, 0.1341], ["Ge", 0.8736, 0.8764, 0.1341], ["Ge", 0.999, 0.001, 0.0858], ["Ge", 0.2489, 0.2501, 0.0877], ["Ge", 0.0022, 0.4973, 0.0868], ["Ge", 0.2424, 0.7596, 0.0862], ["Ge", 0.4988, 0.0016, 0.0872], ["Ge", 0.7503, 0.2498, 0.0876], ["Ge", 0.5008, 0.4995, 0.0909], ["Ge", 0.7479, 0.7492, 0.0866], ["Ge", 0.3532, 0.1046, 0.0419], ["Ge", 0.3593, 0.612, 0.0487], ["Ge", 0.8607, 0.1167, 0.0401], ["Ge", 0.8665, 0.6092, 0.0411], ["Si", 0.1221, 0.3721, 0.0421], ["Si", 0.1284, 0.8899, 0.0365], ["Si", 0.6207, 0.3741, 0.0468], ["Si", 0.6191, 0.8748, 0.0424], ["Si", 0.1916, 0.0152, 0.9744], ["Si", 0.2684, 0.472, 0.0018], ["Si", 0.7489, 0.9754, 0.9948], ["Si", 0.711, 0.5103, 1.0], ["Ge", 0.0059, 0.2329, 0.9989], ["Ge", 0.9758, 0.7635, 0.0009], ["Ge", 0.4751, 0.2616, 0.0068], ["Ge", 0.4956, 0.7228, 0.0036], ["O", 0.0228, 0.8401, 0.7352], ["Ti", 0.1469, 0.1908, 0.5397], ["Al", 0.7053, 0.3095, 0.6827], ["O", 0.0967, 0.2564, 0.672], ["Al", 0.104, 0.3461, 0.6272], ["O", 0.7149, 0.1478, 0.5541], ["O", 0.1202, 0.3496, 0.9118], ["O", 0.8464, 0.3742, 0.696], ["Ti", 0.4312, 0.6789, 0.6882], ["O", 0.2867, 0.6285, 0.7016], ["O", 0.8667, 0.8874, 0.9853], ["O", 0.7208, 0.5446, 0.7292], ["O", 0.4275, 0.8154, 0.6582], ["O", 0.9211, 0.3001, 0.9551], ["Al", 0.6398, 0.01, 0.8977], ["O", 0.7407, 0.9963, 0.7417], ["O", 0.7188, 0.9265, 0.8581], ["O", 0.2626, 0.4006, 0.7358], ["Ti", 0.4497, 0.8837, 0.7587], ["O", 0.958, 0.3859, 0.6133], ["O", 0.8688, 0.8547, 0.4636], ["O", 0.4711, 0.6749, 0.9468], ["Ti", 0.8648, 0.1027, 0.567], ["O", 0.9089, 0.0705, 0.9412], ["O", 0.8472, 0.7173, 0.7054], ["O", 0.7612, 0.7734, 0.7815], ["O", 0.7822, 0.3712, 0.8032], ["O", 0.672, 0.3846, 0.6344], ["Al", 0.3898, 0.044, 0.9096], ["O", 0.8752, 0.9575, 0.5483], ["Al", 0.9338, 0.3306, 0.8173], ["O", 0.044, 0.48, 0.7013], ["O", 0.8201, 0.3166, 0.4767], ["O", 0.1044, 0.1183, 0.8626], ["O", 0.3333, 0.2062, 0.904], ["O", 0.2967, 0.9625, 0.8733], ["O", 0.9584, 0.9131, 0.8773], ["Ti", 0.7244, 0.5766, 0.5305], ["Ti", 0.1432, 0.9077, 0.7652], ["Ti", 0.8196, 0.46, 0.6104], ["O", 0.073, 0.8048, 0.5385], ["O", 0.6347, 0.1519, 0.7984], ["Al", 0.8445, 0.0747, 0.6736], ["O", 0.9169, 0.7018, 0.8503], ["Ti", 0.6383, 0.108, 0.7357], ["Al", 0.9068, 0.6774, 0.9077], ["O", 0.4102, 0.7668, 0.8144], ["Ti", 0.8154, 0.7706, 0.6465], ["O", 0.4413, 0.4243, 0.58], ["O", 0.1416, 0.6351, 0.4627], ["O", 0.8244, 0.6964, 0.5334], ["O", 0.2619, 0.5799, 0.5601], ["O", 0.3005, 0.8787, 0.7443], ["Al", 0.6842, 0.4246, 0.7643], ["O", 0.6665, 0.798, 0.6252], ["Ti", 0.1913, 0.2512, 0.878], ["Ti", 0.6382, 0.6274, 0.9274], ["O", 0.4404, 0.7661, 0.5697], ["O", 0.1196, 0.9545, 0.9337], ["O", 0.2454, 0.55, 0.9599], ["O", 0.9086, 0.9535, 0.7908], ["O", 0.4765, 0.2149, 0.5367], ["O", 0.5891, 0.3406, 0.856], ["Ti", 0.4834, 0.2929, 0.9035], ["Al", 0.9636, 0.1112, 0.7725], ["O", 0.1121, 0.06, 0.7672], ["O", 0.405, 0.2346, 0.7938], ["Ti", 0.0059, 0.6005, 0.8133], ["Al", 0.4898, 0.1287, 0.819], ["O", 0.6697, 0.643, 0.4725], ["O", 0.1334, 0.1471, 0.9805], ["O", 0.5401, 0.2464, 0.9536], ["O", 0.7274, 0.151, 0.8895], ["Ti", 0.8853, 0.5534, 0.7084], ["O", 0.9288, 0.5747, 0.7649], ["O", 0.9218, 0.1416, 0.7173], ["O", 0.629, 0.3088, 0.7317], ["O", 0.5873, 0.6039, 0.8749], ["O", 0.6729, 0.0019, 0.9529], ["O", 0.6052, 0.5346, 0.7943], ["O", 0.0714, 0.0111, 0.4825], ["Ti", 0.1253, 0.9612, 0.8688], ["Ti", 0.8424, 0.8625, 0.8336], ["Ti", 0.3107, 0.3616, 0.7879], ["O", 0.3947, 0.3861, 0.477], ["Ti", 0.9962, 0.3038, 0.7121], ["O", 0.7044, 0.1521, 0.6796], ["O", 0.5295, 0.0004, 0.5905], ["Al", 0.4213, 0.8812, 0.8529], ["O", 0.5074, 0.0155, 0.73], ["O", 0.6387, 0.1414, 0.464], ["O", 0.4348, 0.6243, 0.4966], ["Ti", 0.7307, 0.2313, 0.8367], ["O", 0.595, 0.4564, 0.5073], ["O", 0.9774, 0.2196, 0.5403], ["O", 0.2168, 0.4551, 0.641], ["O", 0.3297, 0.0159, 0.9601], ["O", 0.6345, 0.6372, 0.9983], ["Al", 0.4768, 0.3653, 0.5263], ["O", 0.5024, 0.92, 0.899], ["O", 0.2697, 0.8231, 0.4934], ["O", 0.8286, 0.4516, 0.5488], ["O", 0.5093, 0.1236, 0.8758], ["O", 0.1427, 0.8668, 0.8219], ["Ti", 0.3057, 0.6417, 0.825], ["O", 0.921, 0.7858, 0.608], ["Al", 0.2042, 0.4968, 0.6965], ["O", 0.5205, 0.9756, 0.5004], ["O", 0.6608, 0.5661, 0.5837], ["O", 0.7603, 0.7237, 0.9204], ["Al", 0.9736, 0.4009, 0.9109], ["O", 0.843, 0.5844, 0.6455], ["Ti", 0.5182, 0.85, 0.6106], ["O", 0.0147, 0.2862, 0.7701], ["O", 0.3718, 0.3758, 0.9904], ["O", 0.3881, 0.4964, 0.8158], ["Al", 0.5566, 0.4852, 0.6141], ["O", 0.2096, 0.236, 0.4913], ["O", 0.202, 0.3294, 0.828], ["Al", 0.1513, 0.92, 0.5184], ["O", 0.4272, 0.4471, 0.9008], ["O", 0.1643, 0.6279, 0.7993], ["Al", 0.9266, 0.8085, 0.5524], ["O", 0.4627, 0.9772, 0.8098], ["O", 0.0029, 0.4606, 0.838], ["Al", 0.6582, 0.6613, 0.7633], ["Al", 0.2846, 0.4521, 0.5894], ["O", 0.8898, 0.3031, 0.876], ["O", 0.9416, 0.5402, 0.9236], ["O", 0.0264, 0.445, 0.4959], ["Al", 0.9577, 0.927, 0.9346], ["O", 0.9948, 0.7663, 0.9429], ["O", 0.4923, 0.5642, 0.6553], ["Ti", 0.8588, 0.8621, 0.7375], ["Ti", 0.5667, 0.0864, 0.5425], ["Al", 0.8588, 0.1938, 0.9169], ["O", 0.8726, 0.1721, 0.8138], ["O", 0.1924, 0.0442, 0.5513], ["Al", 0.5347, 0.4882, 0.8435], ["O", 0.1921, 0.3159, 0.5797], ["O", 0.7014, 0.482, 0.9489], ["O", 0.2931, 0.6554, 0.8803], ["O", 0.8431, 0.9183, 0.6785], ["Ti", 0.3391, 0.6962, 0.5326], ["Al", 0.3573, 0.5787, 0.9231], ["O", 0.5314, 0.7355, 0.7378], ["O", 0.8914, 0.113, 0.623], ["Al", 0.9169, 0.3542, 0.5162]]}, "structure_after_r2scan": {"lattice_angstrom": [[11.229, 0.0, 0.0], [0.0, 11.229, 0.0], [0.0, 0.0, 31.397]], "sites_fractional": [["Ge", 0.9688, 0.9615, 0.4438], ["Ge", 0.2858, 0.2831, 0.4478], ["Ge", 0.0433, 0.5129, 0.4478], ["Ge", 0.2278, 0.7464, 0.4427], ["Ge", 0.5373, 0.0205, 0.4477], ["Ge", 0.7317, 0.243, 0.4385], ["Ge", 0.524, 0.5326, 0.4589], ["Ge", 0.7602, 0.7482, 0.4409], ["Ge", 0.3787, 0.1215, 0.4065], ["Ge", 0.3837, 0.6319, 0.4055], ["Ge", 0.8736, 0.12, 0.4018], ["Ge", 0.8832, 0.6088, 0.4031], ["Si", 0.1457, 0.3822, 0.4007], ["Si", 0.1156, 0.8751, 0.3978], ["Si", 0.619, 0.3898, 0.4028], ["Si", 0.6327, 0.8781, 0.4007], ["Si", 0.2491, 0.0015, 0.3592], ["Si", 0.2597, 0.5077, 0.3574], ["Si", 0.7523, 0.0, 0.3563], ["Si", 0.7489, 0.4971, 0.3579], ["Ge", 0.0076, 0.2525, 0.3599], ["Ge", 0.9974, 0.7438, 0.3563], ["Ge", 0.5, 0.2538, 0.3593], ["Ge", 0.5031, 0.7553, 0.358], ["Ge", 0.1264, 0.1236, 0.3129], ["Ge", 0.3736, 0.3764, 0.3129], ["Ge", 0.1264, 0.6236, 0.3129], ["Ge", 0.3736, 0.8764, 0.3129], ["Ge", 0.6264, 0.1236, 0.3129], ["Ge", 0.8736, 0.3764, 0.3129], ["Ge", 0.6264, 0.6236, 0.3129], ["Ge", 0.8736, 0.8764, 0.3129], ["Ge", 0.0014, 0.9986, 0.2672], ["Ge", 0.2486, 0.2514, 0.2672], ["Ge", 0.0014, 0.4986, 0.2672], ["Ge", 0.2486, 0.7514, 0.2672], ["Ge", 0.5014, 0.9986, 0.2672], ["Ge", 0.7486, 0.2514, 0.2672], ["Ge", 0.5014, 0.4986, 0.2672], ["Ge", 0.7486, 0.7514, 0.2672], ["Ge", 0.3736, 0.1236, 0.2225], ["Ge", 0.3736, 0.6236, 0.2225], ["Ge", 0.8736, 0.1236, 0.2225], ["Ge", 0.8736, 0.6236, 0.2225], ["Si", 0.1264, 0.3764, 0.2225], ["Si", 0.1264, 0.8764, 0.2225], ["Si", 0.6264, 0.3764, 0.2225], ["Si", 0.6264, 0.8764, 0.2225], ["Si", 0.2486, 0.9986, 0.1788], ["Si", 0.2486, 0.4986, 0.1788], ["Si", 0.7486, 0.9986, 0.1788], ["Si", 0.7486, 0.4986, 0.1788], ["Ge", 0.0014, 0.2514, 0.1788], ["Ge", 0.0014, 0.7514, 0.1788], ["Ge", 0.5014, 0.2514, 0.1788], ["Ge", 0.5014, 0.7514, 0.1788], ["Ge", 0.1264, 0.1236, 0.1341], ["Ge", 0.3736, 0.3764, 0.1341], ["Ge", 0.1264, 0.6236, 0.1341], ["Ge", 0.3736, 0.8764, 0.1341], ["Ge", 0.6264, 0.1236, 0.1341], ["Ge", 0.8736, 0.3764, 0.1341], ["Ge", 0.6264, 0.6236, 0.1341], ["Ge", 0.8736, 0.8764, 0.1341], ["Ge", 0.9972, 0.0002, 0.086], ["Ge", 0.2492, 0.2498, 0.0883], ["Ge", 0.0001, 0.4981, 0.0875], ["Ge", 0.2414, 0.7603, 0.0871], ["Ge", 0.4966, 0.0037, 0.0881], ["Ge", 0.7488, 0.2506, 0.0884], ["Ge", 0.5005, 0.4998, 0.0911], ["Ge", 0.746, 0.748, 0.0866], ["Ge", 0.3459, 0.0992, 0.0426], ["Ge", 0.3559, 0.6115, 0.0498], ["Ge", 0.8552, 0.1145, 0.041], ["Ge", 0.8628, 0.6054, 0.0404], ["Si", 0.1184, 0.37, 0.0437], ["Si", 0.1249, 0.8872, 0.0366], ["Si", 0.6163, 0.3701, 0.0465], ["Si", 0.6141, 0.8745, 0.0434], ["Si", 0.1855, 0.0106, 0.976], ["Si", 0.2635, 0.4705, 0.0042], ["Si", 0.7442, 0.9725, 0.9961], ["Si", 0.7049, 0.5079, 0.0007], ["Ge", 0.0024, 0.229, 0.0015], ["Ge", 0.9707, 0.7604, 0.0019], ["Ge", 0.4662, 0.2576, 0.0089], ["Ge", 0.493, 0.7192, 0.0054], ["O", 0.0106, 0.8318, 0.737], ["Ti", 0.1354, 0.1809, 0.5388], ["Al", 0.6947, 0.3045, 0.6837], ["O", 0.0843, 0.2488, 0.6729], ["Al", 0.0922, 0.3364, 0.6273], ["O", 0.7001, 0.1386, 0.5569], ["O", 0.1185, 0.3503, 0.9143], ["O", 0.835, 0.3687, 0.6988], ["Ti", 0.4221, 0.6703, 0.6889], ["O", 0.2783, 0.6183, 0.7029], ["O", 0.8613, 0.8844, 0.9863], ["O", 0.7107, 0.5389, 0.7301], ["O", 0.4165, 0.8077, 0.6598], ["O", 0.9158, 0.2954, 0.9571], ["Al", 0.6322, 0.0083, 0.8992], ["O", 0.7261, 0.9893, 0.7433], ["O", 0.7122, 0.9282, 0.859], ["O", 0.249, 0.3913, 0.737], ["Ti", 0.439, 0.8778, 0.7593], ["O", 0.9451, 0.3794, 0.6156], ["O", 0.8643, 0.8519, 0.4654], ["O", 0.4637, 0.6708, 0.9486], ["Ti", 0.8522, 0.0986, 0.5676], ["O", 0.9017, 0.0662, 0.9413], ["O", 0.8297, 0.7129, 0.706], ["O", 0.7507, 0.7683, 0.7827], ["O", 0.7731, 0.3648, 0.8045], ["O", 0.6632, 0.3793, 0.6353], ["Al", 0.382, 0.0383, 0.9099], ["O", 0.8646, 0.9527, 0.5501], ["Al", 0.9257, 0.3258, 0.8192], ["O", 0.0333, 0.473, 0.7019], ["O", 0.8063, 0.3123, 0.4795], ["O", 0.0977, 0.1155, 0.8646], ["O", 0.3254, 0.1995, 0.9037], ["O", 0.2894, 0.9563, 0.8733], ["O", 0.9502, 0.9103, 0.878], ["Ti", 0.7151, 0.5724, 0.5301], ["Ti", 0.1308, 0.9017, 0.7665], ["Ti", 0.8086, 0.4559, 0.6098], ["O", 0.0646, 0.8004, 0.5412], ["O", 0.6223, 0.1469, 0.7989], ["Al", 0.8344, 0.07, 0.674], ["O", 0.9093, 0.6997, 0.8507], ["Ti", 0.6261, 0.1025, 0.7362], ["Al", 0.8983, 0.6735, 0.9079], ["O", 0.4019, 0.7587, 0.8157], ["Ti", 0.8022, 0.7657, 0.6469], ["O", 0.4316, 0.4159, 0.5804], ["O", 0.1385, 0.6304, 0.4645], ["O", 0.8152, 0.6918, 0.5356], ["O", 0.2501, 0.5689, 0.5607], ["O", 0.2889, 0.872, 0.7463], ["Al", 0.6758, 0.4192, 0.7653], ["O", 0.6541, 0.7929, 0.6252], ["Ti", 0.1835, 0.2493, 0.8795], ["Ti", 0.6289, 0.624, 0.9279], ["O", 0.4275, 0.7547, 0.5712], ["O", 0.1122, 0.9502, 0.9344], ["O", 0.2387, 0.5482, 0.9621], ["O", 0.8978, 0.9496, 0.7913], ["O", 0.4648, 0.2094, 0.5374], ["O", 0.5792, 0.3365, 0.8563], ["Ti", 0.4745, 0.2888, 0.9047], ["Al", 0.9524, 0.1073, 0.7735], ["O", 0.101, 0.0541, 0.7687], ["O", 0.3906, 0.2259, 0.7963], ["Ti", 0.9973, 0.6007, 0.8125], ["Al", 0.4789, 0.1203, 0.8201], ["O", 0.6635, 0.6413, 0.4732], ["O", 0.1258, 0.1429, 0.9806], ["O", 0.528, 0.24, 0.9545], ["O", 0.7202, 0.153, 0.8911], ["Ti", 0.8737, 0.5486, 0.7082], ["O", 0.9203, 0.5764, 0.7639], ["O", 0.9104, 0.1352, 0.7185], ["O", 0.6189, 0.3039, 0.7329], ["O", 0.5708, 0.5996, 0.8761], ["O", 0.6682, 0.998, 0.9539], ["O", 0.5982, 0.5303, 0.7953], ["O", 0.062, 0.0075, 0.4856], ["Ti", 0.1178, 0.9578, 0.8702], ["Ti", 0.8343, 0.8601, 0.8347], ["Ti", 0.2993, 0.3545, 0.7892], ["O", 0.3864, 0.3778, 0.4767], ["Ti", 0.9862, 0.2989, 0.7132], ["O", 0.6942, 0.147, 0.6808], ["O", 0.509, 0.993, 0.5923], ["Al", 0.4144, 0.8727, 0.854], ["O", 0.4936, 0.0119, 0.7311], ["O", 0.6299, 0.1424, 0.4639], ["O", 0.424, 0.617, 0.4976], ["Ti", 0.7187, 0.2252, 0.837], ["O", 0.5852, 0.4542, 0.5077], ["O", 0.9656, 0.2147, 0.5412], ["O", 0.2067, 0.444, 0.6416], ["O", 0.3218, 0.01, 0.9597], ["O", 0.6326, 0.637, 0.9984], ["Al", 0.4681, 0.3596, 0.5254], ["O", 0.4958, 0.915, 0.8997], ["O", 0.2609, 0.8182, 0.4949], ["O", 0.8221, 0.4479, 0.5493], ["O", 0.5036, 0.1178, 0.8766], ["O", 0.1297, 0.8614, 0.8231], ["Ti", 0.2977, 0.6338, 0.8262], ["O", 0.9109, 0.7818, 0.6097], ["Al", 0.1942, 0.4876, 0.6968], ["O", 0.5166, 0.9727, 0.5009], ["O", 0.6521, 0.5578, 0.5839], ["O", 0.7513, 0.7198, 0.9194], ["Al", 0.9703, 0.3958, 0.9151], ["O", 0.8319, 0.5794, 0.6463], ["Ti", 0.5031, 0.8416, 0.611], ["O", 0.003, 0.2784, 0.7714], ["O", 0.3664, 0.3745, 0.9924], ["O", 0.3797, 0.4878, 0.8169], ["Al", 0.5468, 0.478, 0.6138], ["O", 0.2, 0.2285, 0.4913], ["O", 0.1895, 0.3284, 0.8293], ["Al", 0.1438, 0.9137, 0.52], ["O", 0.4163, 0.4405, 0.9033], ["O", 0.1575, 0.625, 0.7996], ["Al", 0.9173, 0.8041, 0.5537], ["O", 0.4555, 0.9686, 0.8108], ["O", 0.9932, 0.4607, 0.8355], ["Al", 0.6489, 0.6566, 0.7637], ["Al", 0.2739, 0.4407, 0.5895], ["O", 0.8951, 0.2987, 0.8775], ["O", 0.9322, 0.5358, 0.9234], ["O", 0.0194, 0.4396, 0.4958], ["Al", 0.9508, 0.9229, 0.9356], ["O", 0.9857, 0.762, 0.9434], ["O", 0.4855, 0.5567, 0.6561], ["Ti", 0.8468, 0.8563, 0.7382], ["Ti", 0.5512, 0.0792, 0.5444], ["Al", 0.8546, 0.1909, 0.9177], ["O", 0.8611, 0.1656, 0.8156], ["O", 0.1854, 0.0379, 0.5531], ["Al", 0.5261, 0.4834, 0.8437], ["O", 0.1795, 0.3065, 0.58], ["O", 0.6927, 0.4796, 0.9495], ["O", 0.285, 0.6485, 0.8814], ["O", 0.8312, 0.9139, 0.6797], ["Ti", 0.3258, 0.6859, 0.5328], ["Al", 0.3498, 0.5745, 0.9249], ["O", 0.5212, 0.7295, 0.7387], ["O", 0.881, 0.1095, 0.6237], ["Al", 0.9096, 0.35, 0.5161]]}, "definitions": "The barrier for holes is the channel's valence edge less the insulator's, and that for electrons is the insulator's conduction edge less the channel's. By our own rule, the glass's valence edge passes over one filled level for every 20 anions, which in oxides usually puts it 0.2 to 0.7 eV under the highest, and with nitrogen can put it further. Its conduction edge passes over up to as many empty levels that are spread over fewer than ten atoms.", "run_times": ["r²SCAN and HSE06 on the channel's crystal in our DFT code (8 atoms): 227 s on 16 vCPUs (AMD EPYC).", "melt, quench and vibrations of the glass with PET-MAD, 6 runs (110 atoms): 818 to 1,363 s each on 4 vCPUs (Intel Xeon).", "r²SCAN relaxation of the glass in our DFT code, 6 runs (110 atoms): 114 to 442 s each on 16 vCPUs (AMD EPYC, Intel Xeon).", "levels of the glass in our DFT code, once with HSE06 and twice with dielectric-dependent PBE0, 6 runs (110 atoms): 258 to 387 s each on 16 vCPUs (AMD EPYC, Intel Xeon).", "melt and quench of the insulator on the channel with PET-MAD, 10 runs (236 atoms): 584 to 3,032 s each on 16 vCPUs (AMD EPYC, Intel Xeon).", "r²SCAN relaxation of the stack in our DFT code, 10 runs (236 atoms): 158 to 423 s each on 16 vCPUs (AMD EPYC, Intel Xeon)."]}